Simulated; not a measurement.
{"material": "amorphous SiO₂/largely crystalline HfO₂ with an oxide layer of 75% Y and 25% Sc", "family": "dipole layers between amorphous silica and largely crystalline hafnia", "design": {"dopant": "Y", "codopant": "Sc", "share": 25}, "added_cations_1e14_per_cm2": {"Sc": 1.81, "Y": 5.44}, "method": "Learned potentials made this structure. NEP89 quenched the two films, and PET-MAD relaxed them, and then, with every mass set to 25 u, melted the middle of the stack at 5000 K, held it at 3200 K for 4.5 ps, cooled it to 1400 K in 9 ps and then to 100 K, and relaxed it. r²SCAN at 500 eV (PAW, Γ point, dipole correction) then relaxed it for up to 12 steps, towards 0.12 eV/Å. Atoms tagged 0 stayed where the potentials put them, and those tagged 2 moved as one body. The undoped stacks' and crystalline oxides' values were calculated beforehand in the DFT code, with the same PAW files. A threshold shift is the vacuum step of a blank, which is the same stack with a layer of HfO₂, less this stack's.", "check_against_measurements": "This method missed its check: for six elements, differences between mean shifts were 0.32 V off, where 0.25 was allowed and predicting no change gives 0.44. That supports a large change's direction, and not its size. The other quantities are unchecked. Measured with Sc alone, in other stacks: −0.05 V for a whole film of its oxide, with fixed charge taken out (Adachi et al., ECS Transactions 11(4), 157, 2007). Measured with Y alone, in other stacks: −0.14 V for 0.1 nm of its oxide, and −0.22 V for 0.7 nm (Zheng et al., IEEE Transactions on Electron Devices, 2022).", "limits": "There is no silicon channel, gate metal or fixed charge, and the layer was put at the interface by hand. The potentials have no explicit long-range electrostatics. PET-MAD's energies favour large dipoles more than r²SCAN's do, so it probably exaggerates differences between layers. The slab's free faces can set its gap. The melt's height is fixed by an assumed volume for each oxide, which the added thickness mostly repeats.", "note": "This is one small glass. Its step scatters from glass to glass by 0.6 to 1.2 V, depending on the layer, so only the mean of many is a prediction. A state's shares are as the DFT code divides it among the atoms, and another division would give other shares.", "zero_of_the_shifts": "The blank only adds HfO₂ to HfO₂, which should shift nothing, yet its vacuum step lies 0.26 ± 0.05 V from that of the stack with no layer, for an unknown cause. So the zero of these shifts is unsure by about that much, and those from the blank were mostly more negative than the measured ones.", "threshold_shift_of_all_cells_V": {"mean": -0.371, "standard_error": 0.071, "cells": 128, "mean_from_the_stack_with_no_layer": -0.106}, "r2SCAN": {"vacuum_step_hafnia_less_silica_eV": -0.378, "slab_gap_eV": 4.38, "highest_filled_state_shares": {"Si": 0.0, "O": 0.95, "Hf": 0.02, "Y": 0.02, "Sc": 0.0}, "lowest_empty_state_shares": {"Si": 0.12, "O": 0.6, "Hf": 0.08, "Y": 0.16, "Sc": 0.04}, "threshold_shift_V": -0.995, "largest_force_left_eV_per_angstrom": 0.301, "dopants": {"Sc": {"effective_coordination_number": 4.41, "oxygen_bond_angstrom": 2.01, "share_of_its_oxygens_on_Si": 0.33, "share_of_its_oxygens_on_Hf": 0.44}, "Y": {"effective_coordination_number": 4.99, "oxygen_bond_angstrom": 2.288, "share_of_its_oxygens_on_Si": 0.5, "share_of_its_oxygens_on_Hf": 0.41}}, "Si_O_Si_bridges": 41, "oxygens_on_one_Si": 14, "O_O_bonds": 0}, "structure_from_the_learned_potentials": {"cell_angstrom": [10.5, 10.5, 29.0], "elements": "Si Si Si O Si O Si O O O O Si Si Si Si O O Si O Si Si O O Si O Si O O Si O O Si O Si O Si Si O Si Si Si O O O O O O O O Si O O O O Si O O O O O O O O O O O O O O O O O O Hf Hf O O O O O O O O O Hf O O O O O O O O Hf O O O Hf O Hf O O Hf O Hf Hf Hf O O O Hf O O Hf Hf O O Hf O O Hf Hf O O O Hf Hf O O Hf Hf O Hf O O O O Hf Hf O O Hf O O O O Y Y Y Y O O Y O O O O O Sc O Y Sc O O", "tags": "10111100011101110101110110100110100001000111000001010100100100000101011121111211211122212221211122121122112222222211222211212111121121211212122111111111111111111111", "positions_angstrom": [[2.96, 4.958, 11.044], [4.583, 10.281, 6.131], [5.523, 6.578, 11.282], [0.82, 0.205, 11.579], [4.396, 8.62, 13.186], [8.18, 4.062, 10.17], [7.96, 3.932, 8.516], [3.571, 0.845, 5.373], [2.392, 4.998, 7.635], [1.164, 8.526, 16.264], [5.677, 6.764, 9.687], [1.416, 3.853, 15.387], [2.43, 1.911, 5.89], [1.65, 9.909, 12.794], [4.46, 2.246, 10.519], [3.398, 0.99, 10.113], [4.439, 0.126, 7.734], [0.168, 4.257, 12.594], [9.932, 1.533, 7.389], [8.316, 5.458, 11.071], [9.78, 10.456, 10.993], [4.242, 5.657, 11.892], [4.771, 2.489, 8.912], [8.117, 6.372, 16.728], [3.486, 3.45, 11.003], [3.667, 1.329, 8.535], [3.013, 5.953, 9.778], [2.744, 3.464, 5.462], [8.448, 7.494, 6.688], [2.974, 3.448, 14.951], [1.915, 0.513, 14.006], [3.612, 7.319, 6.418], [0.676, 4.515, 14.094], [7.721, 10.218, 5.949], [0.664, 5.128, 5.769], [2.115, 6.365, 8.466], [6.062, 6.389, 8.156], [8.796, 0.362, 12.22], [2.249, 4.91, 6.01], [8.604, 1.15, 8.243], [9.87, 1.815, 5.785], [9.969, 2.803, 12.576], [8.717, 6.663, 10.118], [7.939, 1.764, 14.582], [9.361, 3.34, 5.448], [0.924, 1.578, 5.32], [7.606, 2.42, 8.058], [9.434, 7.773, 7.966], [8.337, 8.736, 5.647], [9.884, 7.584, 9.474], [4.711, 6.505, 7.296], [5.719, 2.028, 11.442], [7.852, 10.403, 7.562], [9.899, 8.941, 10.344], [9.651, 4.77, 6.192], [9.295, 4.494, 7.764], [0.756, 6.744, 9.29], [6.132, 10.405, 5.604], [3.072, 6.178, 5.362], [0.85, 2.34, 15.806], [4.128, 8.732, 5.832], [7.008, 7.414, 7.382], [8.808, 6.131, 5.857], [6.715, 4.896, 8.146], [2.352, 7.602, 7.428], [7.238, 5.024, 16.547], [8.712, 0.802, 5.206], [1.476, 4.798, 11.698], [2.51, 1.845, 7.517], [9.167, 0.865, 9.74], [6.861, 5.748, 11.746], [9.422, 5.263, 12.215], [8.707, 1.706, 23.721], [3.072, 6.972, 19.759], [8.456, 10.388, 19.579], [1.674, 6.999, 18.24], [4.567, 0.009, 18.266], [8.677, 3.457, 21.766], [1.299, 5.104, 16.391], [9.936, 3.454, 18.21], [1.023, 8.692, 23.794], [4.545, 8.735, 20.158], [7.288, 1.585, 19.911], [1.992, 3.339, 18.12], [4.832, 5.194, 22.25], [8.711, 8.699, 23.73], [8.674, 10.446, 21.774], [9.421, 6.355, 17.781], [5.952, 3.448, 21.954], [3.462, 1.699, 23.733], [8.68, 6.956, 21.765], [4.58, 1.748, 20.12], [0.707, 6.951, 21.965], [3.303, 3.475, 19.668], [4.795, 3.449, 18.196], [9.808, 5.279, 20.105], [3.463, 8.69, 23.721], [7.421, 6.948, 23.347], [2.009, 1.703, 19.998], [10.087, 5.203, 22.252], [9.931, 0.049, 18.147], [7.09, 7.148, 17.824], [7.416, 3.452, 23.347], [3.428, 6.928, 21.773], [8.445, 6.873, 19.636], [3.208, 0.07, 19.708], [10.087, 8.698, 22.264], [3.422, 10.451, 21.776], [3.423, 3.439, 21.767], [3.461, 5.186, 23.727], [10.088, 1.7, 22.259], [1.021, 1.7, 23.789], [1.018, 5.2, 23.785], [7.419, 10.45, 23.355], [5.761, 8.79, 18.437], [5.476, 1.576, 16.177], [0.7, 3.45, 21.968], [2.172, 10.446, 23.364], [6.272, 8.696, 23.778], [0.701, 10.447, 21.981], [8.41, 3.364, 19.539], [5.623, 5.307, 18.07], [6.266, 5.199, 23.776], [5.234, 8.751, 16.459], [8.708, 5.207, 23.717], [0.707, 5.109, 18.347], [5.875, 1.632, 18.386], [7.264, 5.105, 19.448], [7.103, 10.356, 17.91], [2.171, 6.942, 23.357], [0.778, 8.972, 18.195], [4.451, 7.054, 18.285], [4.831, 1.7, 22.256], [2.062, 8.899, 19.761], [6.269, 1.705, 23.78], [9.818, 1.692, 20.104], [9.847, 8.522, 19.806], [4.839, 8.694, 22.254], [0.639, 1.788, 18.488], [5.947, 10.449, 21.97], [8.982, 9.871, 15.222], [2.171, 3.446, 23.355], [5.953, 6.944, 21.956], [4.554, 5.239, 20.045], [5.18, 9.805, 13.93], [6.248, 3.758, 13.966], [3.434, 7.439, 16.28], [6.696, 10.176, 15.475], [4.525, 4.945, 14.215], [7.534, 2.41, 12.499], [8.536, 7.082, 15.386], [4.582, 5.536, 16.265], [10.013, 0.97, 14.141], [3.959, 7.336, 14.145], [5.374, 7.988, 12.011], [7.411, 2.808, 17.761], [3.038, 9.176, 12.421], [2.049, 5.154, 19.904], [10.095, 8.3, 15.01], [0.497, 8.937, 13.379], [3.016, 1.326, 15.734], [6.93, 3.041, 15.732], [7.312, 8.657, 19.863], [1.988, 0.259, 17.794]]}, "structure_after_r2SCAN": {"cell_angstrom": [10.5, 10.5, 29.0], "elements": "Si Si Si O Si O Si O O O O Si Si Si Si O O Si O Si Si O O Si O Si O O Si O O Si O Si O Si Si O Si Si Si O O O O O O O O Si O O O O Si O O O O O O O O O O O O O O O O O O Hf Hf O O O O O O O O O Hf O O O O O O O O Hf O O O Hf O Hf O O Hf O Hf Hf Hf O O O Hf O O Hf Hf O O Hf O O Hf Hf O O O Hf Hf O O Hf Hf O Hf O O O O Hf Hf O O Hf O O O O Y Y Y Y O O Y O O O O O Sc O Y Sc O O", "tags": "10111100011101110101110110100110100001000111000001010100100100000101011121111211211122212221211122121122112222222211222211212111121121211212122111111111111111111111", "positions_angstrom": [[3.105, 5.01, 11.022], [4.583, 10.281, 6.131], [5.68, 6.696, 11.276], [0.957, 0.188, 11.189], [4.453, 8.736, 12.968], [8.151, 4.031, 10.179], [7.96, 3.932, 8.516], [3.571, 0.845, 5.373], [2.392, 4.998, 7.635], [1.656, 8.443, 15.844], [5.76, 6.826, 9.679], [1.839, 3.494, 15.124], [2.43, 1.911, 5.89], [1.863, 9.9, 12.343], [4.527, 2.219, 10.518], [3.389, 1.035, 10.12], [4.439, 0.126, 7.734], [0.302, 4.026, 12.358], [9.932, 1.533, 7.389], [8.392, 5.396, 11.123], [9.872, 10.397, 10.877], [4.374, 5.786, 11.81], [4.771, 2.489, 8.912], [8.693, 6.296, 16.31], [3.724, 3.521, 11.087], [3.667, 1.329, 8.535], [3.075, 5.97, 9.736], [2.744, 3.464, 5.462], [8.448, 7.494, 6.688], [3.353, 3.157, 14.536], [2.167, 0.494, 13.53], [3.612, 7.319, 6.418], [0.73, 3.667, 13.893], [7.721, 10.218, 5.949], [0.664, 5.128, 5.769], [2.115, 6.365, 8.466], [6.062, 6.389, 8.156], [8.975, 0.202, 12.174], [2.249, 4.91, 6.01], [8.604, 1.15, 8.243], [9.87, 1.815, 5.785], [10.111, 2.644, 11.923], [8.787, 6.569, 10.129], [8.38, 1.758, 14.276], [9.361, 3.34, 5.448], [0.924, 1.578, 5.32], [7.606, 2.42, 8.058], [9.434, 7.773, 7.966], [8.337, 8.736, 5.647], [9.893, 7.522, 9.456], [4.711, 6.505, 7.296], [5.809, 1.845, 11.344], [7.852, 10.403, 7.562], [9.897, 8.894, 10.257], [9.651, 4.77, 6.192], [9.295, 4.494, 7.764], [0.762, 6.687, 9.286], [6.132, 10.405, 5.604], [3.072, 6.178, 5.362], [1.375, 2.015, 15.736], [4.128, 8.732, 5.832], [7.008, 7.414, 7.382], [8.808, 6.131, 5.857], [6.715, 4.896, 8.146], [2.352, 7.602, 7.428], [7.804, 4.958, 16.126], [8.712, 0.802, 5.206], [1.628, 4.803, 11.69], [2.51, 1.845, 7.517], [9.104, 0.857, 9.743], [6.965, 5.816, 11.789], [9.543, 5.108, 12.213], [9.306, 1.609, 23.284], [3.673, 6.866, 19.342], [9.057, 10.31, 19.157], [2.333, 6.879, 17.742], [5.168, -0.122, 17.842], [9.276, 3.36, 21.33], [1.754, 4.91, 15.88], [10.508, 3.367, 17.779], [1.621, 8.595, 23.358], [5.144, 8.627, 19.732], [7.87, 1.476, 19.497], [2.558, 3.315, 17.706], [5.43, 5.097, 21.814], [9.309, 8.601, 23.294], [9.273, 10.348, 21.338], [10.018, 6.27, 17.332], [6.55, 3.35, 21.518], [4.06, 1.601, 23.296], [9.278, 6.859, 21.329], [5.161, 1.643, 19.687], [1.306, 6.853, 21.529], [3.868, 3.377, 19.238], [5.373, 3.36, 17.777], [10.413, 5.196, 19.66], [4.061, 8.592, 23.284], [8.02, 6.85, 22.911], [2.612, 1.603, 19.507], [10.686, 5.105, 21.816], [10.52, -0.066, 17.728], [7.706, 7.059, 17.431], [8.014, 3.355, 22.91], [4.027, 6.83, 21.336], [9.048, 6.783, 19.213], [3.786, -0.057, 19.271], [10.686, 8.6, 21.827], [4.02, 10.354, 21.34], [4.021, 3.341, 21.331], [4.059, 5.088, 23.29], [10.686, 1.602, 21.823], [1.619, 1.603, 23.353], [1.616, 5.103, 23.348], [8.017, 10.352, 22.918], [6.372, 8.677, 18.029], [6.014, 1.463, 15.809], [1.298, 3.352, 21.532], [2.77, 10.348, 22.928], [6.87, 8.598, 23.342], [1.299, 10.35, 21.544], [9.008, 3.257, 19.114], [6.214, 5.205, 17.69], [6.865, 5.101, 23.34], [5.904, 8.601, 16.028], [9.306, 5.109, 23.281], [1.288, 5.017, 17.919], [6.437, 1.531, 17.998], [7.859, 5.014, 19.029], [7.692, 10.276, 17.469], [2.769, 6.844, 22.921], [1.361, 8.864, 17.787], [5.083, 6.946, 17.884], [5.429, 1.602, 21.82], [2.654, 8.751, 19.356], [6.867, 1.608, 23.343], [10.408, 1.595, 19.645], [10.45, 8.414, 19.386], [5.437, 8.596, 21.818], [1.239, 1.682, 17.976], [6.545, 10.351, 21.534], [9.491, 9.886, 14.947], [2.77, 3.348, 22.919], [6.552, 6.847, 21.52], [5.151, 5.139, 19.619], [4.938, 10.0, 13.872], [6.592, 3.575, 13.599], [3.941, 7.313, 15.959], [7.249, 10.131, 15.189], [4.861, 4.674, 13.881], [7.794, 2.195, 12.154], [9.048, 7.035, 14.961], [5.111, 5.41, 15.838], [10.42, 1.069, 13.935], [4.012, 7.448, 13.85], [5.65, 8.136, 11.981], [7.954, 2.736, 17.365], [3.263, 9.193, 11.928], [2.635, 5.078, 19.491], [10.568, 8.294, 14.635], [0.811, 8.821, 12.91], [3.7, 0.932, 15.134], [7.384, 3.01, 15.385], [7.913, 8.58, 19.444], [2.597, 0.056, 17.406]]}, "run_times": ["melt and quench of 2 cells with the learned potential PET-MAD, 64 runs (164 atoms): 2,374 to 6,176 s each on 4 vCPUs (AMD EPYC, Intel Xeon).", "r²SCAN relaxation, 128 runs (164 atoms): 116 to 1,543 s each on 16 vCPUs (AMD EPYC, Intel Xeon).", "HSE06 single point, 4 runs (164 atoms): 417 to 856 s each on 16 vCPUs (AMD EPYC, Intel Xeon)."]}